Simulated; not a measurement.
{"formula": "Er5Ni2In4", "space_group": "Pbam", "property": "Bader charges", "method": {"name": "r²SCAN, with Bader's analysis of the density", "program": "our DFT code", "known_error": "In our tests on ten compounds of lanthanides with 4f in the core, our DFT code's charge on the lanthanide was 0.03 to 0.08 e higher than VASP's, and no other element's differed by more."}, "notes": ["Sites are numbered by element in the order of the structure's list, and are given only where an element's atoms differ by 0.05 e or more.", "A Bader charge is not an oxidation state: in a salt it's usually smaller, and in an alloy it also counts how the atoms share the space.", "Our own script averages the atoms' charges, and gives any maximum of the density on a bond between two like atoms of a non-metal or metalloid to those atoms.", "Electrons between the atoms, as in an electride, count as an atom's unless the density has a maximum there.", "The remaining notes are on the crystal's structure and ground state.", "Er is calculated as trivalent, with its 4f electrons held in the core, so their moment and levels are left out. Its PAW file is pslibrary's, regenerated with an added f projector that was set by agreement with VASP."], "structure": {"cell": {"a": 7.857, "b": 17.705, "c": 3.553}, "sites": [["Er", "2a", 0, 0, 0], ["Er", "4g", 0.1163, 0.4123, 0], ["Er", "4g", 0.2534, 0.7218, 0], ["Ni", "4h", 0.0263, 0.3045, 0.5], ["In", "4h", 0.0724, 0.8478, 0.5], ["In", "4h", 0.2065, 0.5696, 0.5]], "relaxed_in": "r²SCAN", "starting_structure": "a calculated one from the Materials Project"}, "values": {"mean_charges_e": {"Er": 1.38, "Ni": -1.35, "In": -1.04}, "charges_of_unlike_sites_e": {"Er1": 1.29, "Er2": 1.33, "Er3": 1.47, "In1": -0.95, "In2": -1.14}, "mean_basin_volumes_Å3": {"Er": 17.5, "Ni": 20.5, "In": 29.6}}, "ground_state": {"method": "r²SCAN", "program": "our DFT code", "energy_above_hull_meV_per_atom": 0, "magnetic_order_without_4f_moments": "none"}, "run_times": {"this_property": ["Our DFT code, r²SCAN single point with Bader charges (22 atoms, 200 k-points): 56 s on 16 vCPUs (AMD EPYC)."]}}